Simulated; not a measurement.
{"formula": "Cs2RbCoF6", "space_group": "Immm", "property": "relaxed structure and formation energy", "method": {"name": "r²SCAN+U (U = 2.3 eV on Co)", "program": "dft", "known_error": "On oxides and halides with a U in our tests, it missed measured formation enthalpies by 0.03 eV per atom and volumes by 1% on average. Its competing phases and elements may have used any of our builds. Put on one zero, their energies agreed within 0.13 meV per atom in nine of ten, but about one magnetic run in fifty ended in another state."}, "notes": ["A learned potential took the relaxation's first steps, and DFT finished it. No distortion of lower symmetry was looked for, except any that an order of spins or orbitals brings, so the crystal may be unstable against one.", "The hull is built from a list of measured and predicted phases of these elements, in the same method. Most of those were relaxed by a learned potential and then loosely by DFT, which in a few left the potential's cell as it was.", "The energies of the metals with a U, and of O₂, F₂ and Cl₂, each have a shift that is fitted to measured formation enthalpies.", "In our tests on fluorides of Cr and Co, the method favoured the metal's higher valence by about 0.2 eV per metal atom, which bears on the energy above the hull.", "A label such as F1 counts that element's sites, in the structure's order.", "The formation energy is relative to bcc Cs, bcc Rb, Co's fitted energy and F₂'s fitted energy.", "Our list of phases has no other structure of this formula, so none was compared.", "Its gap is called direct or indirect in the zone of the magnetic cell, which is twice as large as the crystal's primitive cell and folds its bands.", "In our tests on five chlorides and bromides, the gap in r²SCAN with a U was up to 1.5 eV too narrow. We have tested no fluoride, whose gap may be several eV too narrow.", "r²SCAN+U can choose the wrong magnetic order, or give one to a crystal that really has none.", "With a U, an order of the d orbitals can distort a crystal far more than it really does."], "caution": "Some of these results are doubtful; see the notes after them.", "values": {"formation_energy_eV_per_atom": -2.755, "energy_above_hull_meV_per_atom": 0, "band_gap_eV": 2.59, "gap_is_direct": false, "least_direct_gap_eV": 2.6, "density_g_per_cm3": 4.5, "volume_Å3_per_atom": 19.35, "magnetic_order": "antiferromagnetic", "kind_of_order_is_decided_in_this_method": true, "net_moment_μB_per_formula_unit": 0.0, "dimensions_of_bonding": 3, "is_polar": false, "nearest_neighbours_Å": {"Co–F": 1.91, "Rb–F": 2.67, "Cs–F": 3.25}, "neighbours": {"Cs": "12 F at 3.25 to 3.28 Å [distorted CsF₁₂ cuboctahedron]", "Rb": "6 F at 2.67 Å [RbF₆ octahedron]", "Co": "6 F (4 at 1.91 and 2 at 1.95 Å) [CoF₆ octahedron]", "F1": "1 Co at 1.95 Å, 1 Rb at 2.67 Å and 4 Cs (2 at 3.25 and 2 at 3.27 Å)", "F2": "1 Co at 1.91 Å, 1 Rb at 2.67 Å and 4 Cs (2 at 3.26 and 2 at 3.28 Å)"}, "shortest_distances_of_other_pairs_Å": {"Cs–Co": 3.96, "Cs–Rb": 3.97}, "lowest_mixture_of_other_formulas": [{"formula": "Cs3CoF6", "space_group": "C2/m", "share_of_atoms": 0.667, "formation_energy_eV_per_atom": -2.727, "structure_is_from": "OQMD"}, {"formula": "Rb3CoF6", "space_group": "P-1", "share_of_atoms": 0.333, "formation_energy_eV_per_atom": -2.726, "structure_is_from": "OQMD"}], "energy_above_that_mixture_meV_per_atom": -28}, "structure": {"cell": {"a": 6.453, "b": 6.498, "c": 9.23}, "sites": [["Cs", "4i", 0, 0, 0.2504], ["Rb", "2b", 0, 0.5, 0.5], ["Co", "2d", 0.5, 0, 0.5], ["F", "4j", 0.5, 0, 0.2888], ["F", "8n", 0.2064, 0.2888, 0]], "relaxed_in": "r²SCAN+U (U = 2.3 eV on Co)", "before_relaxation": {"source": "a calculated one from the Open Quantum Materials Database", "space_group": "Fm-3m", "cell": {"a": 9.036}, "sites": [["Cs", "8c", 0.25, 0.25, 0.25], ["Rb", "4a", 0, 0, 0], ["Co", "4b", 0.5, 0.5, 0.5], ["F", "24e", 0.2862, 0, 0]]}}, "notes_on_the_results": {"notes": ["The lowest orders that were compared lie within 1 meV per magnetic atom of each other, so in this method the crystal would order only below about 10 K, if at all, unless other pairs of spins couple more strongly.", "The crystal's structure is within 0.1 Å of space group Fm-3m.", "The crystal's relaxation began in space group Fm-3m with 10 atoms in the primitive cell, and didn't keep that symmetry.", "Occupations of the d shells' natural orbitals, out of 1 for each spin, with U = 2.3 eV on Co: Co, majority 1.00 × 3, 0.99 × 2 and minority 1.00, 0.28, 0.24, 0.10 × 2.", "The electrons with a U may settle in several states, and this is the lowest that a search found in this cell. The orbitals with a U have less symmetry than the starting structure, and the atoms were free to follow."]}, "run_times": {"relaxation_and_ground_state": ["The learned potential PET-OMat, first guess at the structure, which DFT may not use (10 atoms): 8 s on 4 vCPUs (Intel Xeon).", "r²SCAN+U single point, 2 runs (10 atoms, 4×4×4 k-mesh, spin-polarised): 18 to 20 s each on 4 vCPUs (Intel Xeon).", "r²SCAN+U search for the lowest filling of the orbitals, 3 runs (spin-polarised, light settings): from 27 s (20 atoms, 9 k-points) to 4.5 min (10 atoms, 16 k-points) on 4 vCPUs (Intel Xeon), summing to 6.0 min.", "r²SCAN+U single point, 21 runs: from 4 s (10 atoms, 3×3×3 k-mesh, light settings) to 40 s (20 atoms, 64 k-points, spin-polarised, light settings) on 4 vCPUs (Intel Xeon), summing to 6.3 min.", "r²SCAN+U relaxation, 3 runs (10 atoms): from 13 s (4×4×4 k-mesh, 5 steps) to 32 s (48 k-points, spin-polarised, 5 steps) on 4 vCPUs (Intel Xeon), summing to 74 s.", "r²SCAN+U relaxation, 4 runs (spin-polarised): from 12 s (20 atoms, 24 k-points, 2 steps) to 28 s (20 atoms, 25 k-points, 6 steps) on 16 vCPUs (Intel Xeon), summing to 88 s.", "r²SCAN+U single point with band energies, 2 runs (20 atoms, 108 k-points, spin-polarised): 19 s (bands at 16 k-points) and 45 s (bands at 63 k-points) on 16 vCPUs (Intel Xeon).", "Together these used 98 vCPU-minutes."]}}